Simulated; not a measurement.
{"formula": "CsNO2", "space_group": "P3_121", "property": "piezoelectric response", "method": {"name": "r²SCAN, from the Berry phases and stresses of strained cells, the Born charges and the vibrations at Γ, at 0 K", "program": "dft", "known_error": "In our tests of r²SCAN on three crystals like wurtzite, d₃₃ was 2 to 20% from the measured one, and a soft crystal's coefficients, or those whose electrons' and atoms' parts largely cancel, can be much further off."}, "notes": ["The coefficients are the independent ones of one domain, in Voigt's notation, with x along a and y in the plane of a and b. e is for a held strain, and d for a free crystal. Both change sign in the inverted crystal.", "The remaining notes are on the crystal's structure and ground state.", "The gap in r²SCAN is typically 20 to 30% too narrow, by our tests."], "caution": "Some of these results are doubtful; see the notes after them.", "structure": {"cell": {"a": 5.934, "c": 7.889}, "sites": [["Cs", "3a", 0.303, 0, "1/3"], ["N", "3b", 0.3166, 0, "5/6"], ["O", "6c", 0.1087, 0.4847, 0.0524]], "relaxed_in": "r²SCAN", "starting_structure": "a calculated one from the Materials Project"}, "values": {"largest_longitudinal_e_C_per_m2": null, "largest_longitudinal_d_pC_per_N": null, "largest_shear_d_pC_per_N": null, "size_of_hydrostatic_d_pC_per_N": null, "largest_longitudinal_g_mV_m_per_N": null, "largest_thickness_coupling_k2_percent": null, "largest_shear_thickness_coupling_k2_percent": null, "largest_clamped_film_e31f_C_per_m2": null, "largest_harvesting_figure_GPa": null, "e_C_per_m2": null, "d_pC_per_N": null}, "ground_state": {"method": "r²SCAN", "program": "dft", "energy_above_hull_meV_per_atom": 0, "magnetic_order": "none"}, "notes_on_the_results": {"notes": ["The numbers that follow are only as calculated, and are too unsure to count as results. A small error in the forces would change the coefficients e by more than a quarter, mostly through the vibration at 45 cm⁻¹. That vibration's kinetic energy is 61% O and 29% Cs.", "Piezoelectric stress coefficients, with x along a and y in the plane of a and b: e₁₁ = 0.02 and e₁₄ = 0.09 C/m². Strain coefficients, for a free crystal, as calculated but too unsure to count: d₁₁ = 1.2 and d₁₄ = 14.4 pC/N.", "Elastic constants, with the atoms free and no field: C₁₁ = 29.8, C₁₂ = 11.9, C₁₃ = 13.1, C₃₃ = 29.9, C₄₄ = 6.3 and C₁₄ = 0.2 GPa.", "The longitudinal e is largest in size along a, at +0.02 C/m². Of that, +0.05 comes from the electrons with the atoms held, and −0.03 from the atoms' shifts.", "A plate's most nearly longitudinal thickness vibration has a coupling k² of under 0.1%, however the plate is cut. A shear thickness vibration's k² is too unsure to count as a result, since a small error in the forces would change it by more than a quarter.", "In a film that its substrate holds in the plane, the transverse coefficient e₃₁,f, which is the charge on its faces for a stretch in the plane, is up to 0.11 C/m² in size, with the film's normal along a. With that normal, e₃₁,f is −0.11 C/m² for a stretch along (x, y, z) = (0.00, 0.75, −0.66), against +0.07 for one across that. Of the −0.11, −0.13 comes from the electrons with the atoms held, and +0.02 from the atoms' shifts. The harvesting figure e₃₁,f²/ε is up to 0.24 GPa, with the normal along a, where the film's relative permittivity is 6.1.", "The strain coefficients d are too unsure to count one by one, since together they would change by more than a quarter with C₁₁, C₂₂, … C₆₆ each 1 GPa stiffer and the vibrations stiffer by their likely error. Most of that change comes from the vibrations, the lowest of which is at 37 cm⁻¹. So stiffened, the largest longitudinal d would be 0.6 pC/N, a plate's largest voltage coefficient g would be 11.0 mV m/N and the largest shear coefficient would be 8.2 pC/N. The crystal isn't polar, so an equal pressure on all sides gives no polarisation.", "No total e here reaches 0.1 C/m², and two programs' values can differ by 0.02 C/m², so e and the figures that follow from it are rough.", "Those oversensitive figures came out as follows: the shear k² 0.7%, the largest longitudinal d 1.2 pC/N, a plate's largest g 21.7 mV m/N and the largest shear coefficient 14.5 pC/N."]}, "run_times": {"this_property": ["r²SCAN DFPT Γ-point phonons, permittivity and Born charges with their ground state (12 atoms, 100 k-points, further k-points of its own for the field's response): 17 s on 16 vCPUs (AMD EPYC).", "r²SCAN single point with Berry-phase polarisation, 5 runs (12 atoms, 100 k-points): 15 to 26 s each on 4 vCPUs (Intel Xeon), summing to 1.8 min.", "Together these used 12 vCPU-minutes."]}}